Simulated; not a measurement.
{"formula": "Ba3Sr3As4P2", "space_group": "P-62m", "property": "electronic permittivity and Born charges", "method": {"name": "HSE06 perturbation theory, with the ions held, on the structure from r²SCAN+rVV10", "program": "dft", "known_error": "In our tests of HSE06 on 19 crystals without moments, the electronic permittivity was typically 2% from the measured one, and at worst 35% too low."}, "notes": ["The indices and the reflectance, at normal incidence, hold well below the gap and above the vibrations, and the polarisability is by Clausius and Mossotti's relation. A single permittivity is a mean over directions, and the single index and the reflectance follow from the mean electronic permittivity. The principal indices are listed lowest first, and the birefringence is their spread.", "Tensors have x along a and y in the plane of a and b, and a Born tensor is that of the atom at its site's listed position, with a row for each direction of the field.", "The structure's stability wasn't tested in HSE06."], "caution": "Some of these results are doubtful; see the notes after them.", "structure": {"cell": {"a": 8.37, "c": 6.387}, "sites": [["Ba", "3f", 0.3568, 0, 0], ["Sr", "3g", 0.6979, 0, 0.5], ["As", "4h", "1/3", "2/3", 0.3048], ["P", "2e", 0, 0, 0.1809]], "relaxed_in": "r²SCAN+rVV10", "starting_structure": "a calculated one from the Open Quantum Materials Database"}, "values": {"electronic_permittivity": 6.83, "refractive_index": 2.61, "principal_refractive_indices": [2.45, 2.45, 2.914], "birefringence": 0.464, "reflectance_below_the_gap": 0.199, "electronic_polarisability_Å3_per_formula_unit": 61.1, "electronic_permittivity_tensor": [[6.0, 0, 0], [0, 6.0, 0], [0, 0, 8.49]], "born_charges_e": [{"site": "Ba", "mean": 2.33, "tensor": [[2.15, 0, 0], [0, 2.19, 0], [0, 0, 2.64]]}, {"site": "Sr", "mean": 2.05, "tensor": [[2.1, 0, 0], [0, 2.1, 0], [0, 0, 1.96]]}, {"site": "As", "mean": -2.17, "tensor": [[-2.1, -0.02, 0], [0.02, -2.1, 0], [0, 0, -2.3]]}, {"site": "P", "mean": -2.24, "tensor": [[-2.2, 0, 0], [0, -2.2, 0], [0, 0, -2.3]]}]}, "ground_state": {"method": "r²SCAN+rVV10", "program": "dft", "energy_above_hull_meV_per_atom": 19, "magnetic_order": "none"}, "notes_on_the_results": {"notes": ["Where the gap without exact exchange is narrow or closed, as it is here, HSE06's electronic permittivity can be far off.", "The remaining notes are on the crystal's structure and ground state.", "At its size, the gap in r²SCAN+rVV10 is typically 20 to 40% too narrow, by our tests, and can be under half the real one."]}, "run_times": {"this_property": ["HSE06 single point (12 atoms, 36 k-points): 29 s on 16 vCPUs (AMD EPYC).", "HSE06 DFPT permittivity and Born charges with their ground state (12 atoms, 36 k-points, 8×8×8 k-mesh for the field's response in a reduced basis, 2×2×2 k-mesh for the exact exchange in that response): 24 min on 32 vCPUs (AMD EPYC).", "Together these used 13 vCPU-hours."]}}